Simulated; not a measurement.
{"formula": "CaYO(BO3)", "space_group": "Pnma", "property": "lattice thermal conductivity", "of": {"temperature_K": 600}, "method": {"name": "the phonons' Boltzmann equation with three-phonon, four-phonon and isotope scattering, and wave-like tunnelling between branches, on forces from r²SCAN", "program": "The DFT code, phono3py 4.13 and FourPhonon 1.3, with our own scripts for the force constants", "known_error": "In our test of r²SCAN near 300 K on 44 crystals that are bonded in three dimensions, it lay typically 13% above single crystals' measured values and 50% above polycrystals', and one in ten was off by a factor of 2."}, "notes": ["The crystal is taken as perfectly ordered, and any mixing of its elements on one kind of site, as in a solid solution, would usually lower the conductivity, and greatly if their masses differ widely.", "The conductivity is a mean over directions, for the perfect lattice as it is at 0 K, whether or not that survives to this temperature.", "The force constants were fitted to the forces in 50 randomly displaced supercells, with Born charges found by perturbation theory with r²SCAN.", "The strongest bonds set the cubic forces' share, which says little of a loosely held atom.", "The carriers' medians are weighted by the heat that each mode carries, and that of the free path needn't be the product of the other two. These medians follow whichever modes still carry the heat, so more scattering can raise them.", "Branches are counted from the lowest at each wavevector.", "The phonons' mesh has 165 wavevectors, and a listed mode's share of the heat is that of all its equivalent wavevectors together. The modes nearest Γ also stand for the longer waves that the mesh misses, so their shares, and those of the lowest frequencies, depend on the mesh. The four-phonon rates are sampled at random, so the lifetime and share of a mode that is scattered mostly that way can be far off.", "Tunnelling between branches is in the conductivity, and is left out of the shares of the heat and of the medians.", "An element's sites are numbered in the order in which the structure lists them.", "Wavevectors q are in the reciprocal axes of the conventional cell.", "The remaining notes are on the crystal's structure and ground state.", "The gap in r²SCAN is typically 20 to 30% too narrow, by our tests."], "values": {"conductivity_W_per_m_K": 2.6, "conductivity_by_axis_W_per_m_K": {"a": 1.9, "b": 3.6, "c": 2.4}, "isotopically_pure_conductivity_W_per_m_K": 2.7, "conductivity_in_100_nm_grains_W_per_m_K": 2.3, "conductivity_by_axis_within_one_100_nm_grain_W_per_m_K": {"a": 1.7, "b": 3.1, "c": 1.9}, "frequency_below_which_heat_is_carried_in_100_nm_grains_cm-1": {"50%": 91, "90%": 296}, "percent_of_heat_by_the_lowest_three_branches_in_100_nm_grains": 47, "lattice_thermal_diffusivity_mm2_per_s": 0.92, "isochoric_heat_capacity_MJ_per_m3_K": 2.85, "heat_carriers": {"median_free_path_nm": 9.0, "median_speed_km_per_s": 3.1, "median_lifetime_ps": 2.4, "percent_of_heat_capacity_that_carries_half_the_heat": 0.98}, "frequency_below_which_heat_is_carried_cm-1": {"50%": 77, "90%": 261}, "percent_of_heat_by_frequency_cm-1": {"0 to 50": 25, "50 to 100": 37, "100 to 150": 14, "150 to 200": 9, "200 to 250": 5, "250 to 300": 3, "300 to 350": 2, "350 to 400": 1, "400 to 450": 1, "over 450": 4}, "percent_of_heat_by_branch": {"1": 24, "2": 19, "3": 12, "4": 9, "5": 5, "6": 2, "7 to 84": 30}, "modes_that_carry_the_most_heat": [{"branch": 1, "at": "q = (0, 0, 1/5)", "equivalent_wavevectors": 2, "frequency_cm-1": 22, "speed_km_per_s": 3.1, "lifetime_ps": 61, "percent_of_heat": 5.3}, {"branch": 1, "at": "q = (0, 1/11, 0)", "equivalent_wavevectors": 2, "frequency_cm-1": 27, "speed_km_per_s": 3.2, "lifetime_ps": 33, "percent_of_heat": 4.0}, {"branch": 3, "at": "q = (0, 1/11, 1/5)", "equivalent_wavevectors": 4, "frequency_cm-1": 66, "speed_km_per_s": 5.8, "lifetime_ps": 5.6, "percent_of_heat": 3.6}, {"branch": 3, "at": "q = (0, 1/11, 0)", "equivalent_wavevectors": 2, "frequency_cm-1": 55, "speed_km_per_s": 6.4, "lifetime_ps": 5.9, "percent_of_heat": 2.9}, {"branch": 2, "at": "q = (1/3, 1/11, 1/5)", "equivalent_wavevectors": 8, "frequency_cm-1": 59, "speed_km_per_s": 4.0, "lifetime_ps": 3.8, "percent_of_heat": 2.4}, {"branch": 4, "at": "q = (1/3, 0, 0)", "equivalent_wavevectors": 2, "frequency_cm-1": 77, "speed_km_per_s": 6.6, "lifetime_ps": 3.1, "percent_of_heat": 2.2}, {"branch": 1, "at": "q = (1/3, 1/11, 0)", "equivalent_wavevectors": 4, "frequency_cm-1": 50, "speed_km_per_s": 3.6, "lifetime_ps": 6.9, "percent_of_heat": 2.2}, {"branch": 2, "at": "q = (0, 0, 1/5)", "equivalent_wavevectors": 2, "frequency_cm-1": 33, "speed_km_per_s": 4.7, "lifetime_ps": 11, "percent_of_heat": 2.1}], "heat_capacity_weighted_anharmonic_linewidth_percent_of_frequency": 3.8, "that_linewidth_without_four_phonon_scattering_percent": 2.4, "cubic_forces_at_classical_thermal_displacements_percent_of_harmonic": 19, "four_phonon_percent_of_heat_carrying_phonons_scattering": 19, "tunnelling_percent_of_conductivity": 21}, "structure": {"cell": {"a": 10.445, "b": 3.58, "c": 9.599}, "sites": [["Ca", "4c", 0.0834, 0.25, 0.1698], ["Y", "4c", 0.1126, 0.25, 0.5875], ["B", "4c", 0.1997, 0.25, 0.8685], ["O", "4c", 0.0065, 0.25, 0.3856], ["O", "4c", 0.0676, 0.25, 0.8511], ["O", "4c", 0.2511, 0.25, 0.0006], ["O", "4c", 0.2761, 0.25, 0.7502]], "relaxed_in": "r²SCAN", "starting_structure": "a calculated one from the Materials Project"}, "ground_state": {"method": "r²SCAN", "program": "dft", "energy_above_hull_meV_per_atom": 0, "magnetic_order": "none"}, "notes_on_the_results": {"notes": ["The conductivity would be 25% higher without four-phonon scattering, and 1% lower in the relaxation-time approximation.", "Our own correction for the longest sound waves, which phono3py's mesh samples poorly, gives 12% of the conductivity.", "The grains' walls are taken to scatter every phonon. The conductivity in grains includes 0.55 W/(m K) of tunnelling, which was calculated again with the walls' scattering added to the modes' widths. The values by axis within one grain include tunnelling.", "Tunnelling isn't calculated again for the mean values without four-phonon scattering and with one isotope of each element, but is held at 0.55 W/(m K).", "By the fitted force constants, the lowest optical mode at Γ is 71 cm⁻¹, moving the atoms mostly along b, with 66% of its kinetic energy on Y and 24% on O (10% on O1); and the lowest mode of the waves that double the cell, at q = (1/2, 0, 0), is 47 cm⁻¹, moving the atoms mostly along b, with 50% of its kinetic energy on Y, 29% on O and 17% on Ca. A mode can be low because its atoms are heavy, so these shares needn't show which atom is held most loosely.", "A separate calculation of its harmonic spectrum, by frozen waves, found no imaginary mode at its own wavevectors."]}, "run_times": {"this_property": ["Drawing of randomly displaced supercells: 3 s on 4 vCPUs (AMD EPYC).", "r²SCAN single point, 54 runs: from 8 s (140 atoms, 1 k-point) to 36 s (140 atoms, 2×2×2 k-mesh) on 16 vCPUs (AMD EPYC), summing to 13 min.", "r²SCAN DFPT permittivity and Born charges with their ground state (28 atoms, 32 k-points, further k-points of its own for the field's response): 62 s on 4 vCPUs (Intel Xeon 6975P-C).", "phono3py and FourPhonon, phonon Boltzmann transport with three-phonon scattering and randomly sampled four-phonon processes, after a fit of force constants to given forces (28 atoms, 165 three-phonon q-points): 4.5 min on 16 vCPUs (AMD EPYC).", "Together these used 4.8 vCPU-hours."]}}